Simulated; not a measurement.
{"formula": "Ca3PtO6", "space_group": "R-3", "property": "magnetic moments under pressure", "method": {"name": "r²SCAN, from cells of slightly less and more volume with the shape and atoms relaxed, at 0 K", "program": "dft", "known_error": "In our tests of r²SCAN on three strongly magnetic metals, the net moment's fall with pressure was within 12% of the measured one in two of them, but three times too small in YFe₂, and in 29 crystals whose d ln m/d ln V was 1 or more, another meta-GGA found no magnetic order in half, and typically differed by a factor of two in the rest."}, "notes": ["The values leave out spin–orbit coupling.", "The remaining notes are on the crystal's structure and ground state.", "Without a U, r²SCAN can turn an insulating oxide or halide with moments into a metal.", "The magnetic orders were compared without spin–orbit coupling, which is strong on Pt, and can change which is lowest.", "r²SCAN can give a metal moments that are too large, or that the real one lacks, and can choose the wrong order."], "caution": "The crystal's structure or ground state is in some doubt; see the notes after the results.", "values": {"log_moment_slope_with_log_volume": 0.02, "hydrostatic_bulk_modulus_GPa": 112}, "structure": {"cell": {"a": 9.389, "c": 10.899}, "sites": [["Ca", "18f", 0.0419, 0.2692, 0.2023], ["Pt", "3a", 0, 0, 0], ["Pt", "3b", 0, 0, 0.5], ["O", "18f", 0.0268, 0.1872, 0.4028], ["O", "18f", 0.0273, 0.1806, 0.8945]], "relaxed_in": "r²SCAN", "starting_structure": "a calculated one from the Open Quantum Materials Database"}, "ground_state": {"method": "r²SCAN", "program": "dft", "energy_above_hull_meV_per_atom": 63, "magnetic_order": "ferromagnetic"}, "notes_on_the_results": {"notes": ["With 2% less and more volume (steps of 0.02 in ln V), and the shape and atoms relaxed, in the same magnetic order, the pressure changes by +2.34 and −2.15 GPa, which is a bulk modulus of 112 GPa. Each 1% of volume changes a by 0.27% and c by 0.46%.", "The integral of the spin density's size, which is 0.21 μB per atom, changes by −0.03% when squeezed and by +0.03% when stretched, so d ln m/d ln V is 0.02. The net moment doesn't change.", "The remaining notes are on the crystal's structure and ground state.", "Spin–orbit coupling takes the ground state's density of states at the Fermi level from 0.56 to 0.30 per eV per atom. So large a change may come from a sharp peak, and is then unreliable.", "By the formula's charges, its Pt has four 5d electrons, and in an octahedron spin–orbit coupling usually leaves such an ion with no moment (J = 0). So the real crystal may well have no moments on Pt, and no order of them. In our tests K₂OsBr₆ and Ba₂YIrO₆ kept their moments even with the coupling, though both are really non-magnetic (Warzanowski et al., doi:10.1103/PhysRevB.108.125120, 2023; and Hammerath et al., arXiv:1707.06027, 2017).", "Spin–orbit coupling takes the ground state's largest spin moment from 0.63 to 0.43 μB."]}, "run_times": {"this_property": ["r²SCAN relaxation in a fixed cell, 5 runs (20 atoms, 324 k-points, spin-polarised): from 31 s (1 step) to 47 s (4 steps) on 16 vCPUs (AMD EPYC), summing to 3.3 min."]}}